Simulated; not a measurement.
{"formula": "Li4ReO5", "space_group": "P-1", "property": "electric field gradients and quadrupole couplings", "method": {"name": "r²SCAN", "program": "dft", "known_error": "In our tests on 74 crystals, none a known magnet or with a U, 83 quadrupole couplings lay typically 10% from the measured ones, but small ones can be far off, and in four salts with nearly degenerate d orbitals Fe's Mössbauer splittings were mostly 1.6 to 3 times too large."}, "notes": ["The gradients are for atoms at rest. Vzz is the tensor's principal value of largest size. A coupling is the size of eQVzz/h, for the isotope's tabulated quadrupole moment Q (Stone, IAEA, INDC(NDS)-0833, 2021). A site's number counts its element's sites in the structure's order. The gradients are calculated with harder PAW data than usual, which can change the gradients at elements other than Re by about a tenth.", "Spin–orbit coupling is left out, which can move the gradients at and beside Re. In our tests it moved some heavy elements' by next to nothing, and Bi's in Bi₂Se₃ by over half.", "The gradients are those of the magnetic state, whose order, uneven filling of the orbitals or slight distortion can give a site a gradient or an asymmetry that the structure's symmetry forbids. Where it makes a site's atoms differ, the largest is given. An NQR line leaves out the hyperfine field of that order, which would split it.", "The remaining notes are on the crystal's structure and ground state.", "The magnetic orders were compared without spin–orbit coupling, which is strong on Re, and can change which is lowest.", "r²SCAN can choose the wrong magnetic order, or give one to a crystal that really has none."], "caution": "Some of these results are doubtful; see the notes after them.", "structure": {"cell": {"a": 4.993, "b": 5.075, "c": 7.726, "alpha": 108.19, "beta": 101.16, "gamma": 101.53}, "sites": [["Li", "1a", 0, 0, 0], ["Li", "1f", 0.5, 0, 0.5], ["Li", "2i", 0.0811, 0.1916, 0.6891], ["Li", "2i", 0.2028, 0.4039, 0.4048], ["Li", "2i", 0.2938, 0.5849, 0.0996], ["Re", "2i", 0.3928, 0.789, 0.7869], ["O", "2i", 0.0803, 0.6205, 0.8496], ["O", "2i", 0.1658, 0.805, 0.5651], ["O", "2i", 0.2803, 0.0049, 0.2425], ["O", "2i", 0.362, 0.1829, 0.9575], ["O", "2i", 0.4446, 0.4292, 0.6599]], "relaxed_in": "r²SCAN", "starting_structure": "a calculated one from the Open Quantum Materials Database"}, "values": {"sites": {"Li1": {"Vzz_1e21_V_per_m2": -0.083, "asymmetry": 0.43, "isotope": "7Li", "quadrupole_coupling_size_MHz": 0.08, "highest_NQR_line_MHz": 0.041}, "Li2": {"Vzz_1e21_V_per_m2": -0.113, "asymmetry": 0.47, "isotope": "7Li", "quadrupole_coupling_size_MHz": 0.109, "highest_NQR_line_MHz": 0.057}, "Li3": {"Vzz_1e21_V_per_m2": 0.054, "asymmetry": 0.76, "isotope": "7Li", "quadrupole_coupling_size_MHz": 0.052, "highest_NQR_line_MHz": 0.029}, "Li4": {"Vzz_1e21_V_per_m2": -0.067, "asymmetry": 0.58, "isotope": "7Li", "quadrupole_coupling_size_MHz": 0.065, "highest_NQR_line_MHz": 0.034}, "Li5": {"Vzz_1e21_V_per_m2": 0.024, "asymmetry": 0.84, "isotope": "7Li", "quadrupole_coupling_size_MHz": 0.023, "highest_NQR_line_MHz": 0.013}, "Re": {"Vzz_1e21_V_per_m2": -7.0, "asymmetry": 0.69, "Vzz_axis": "towards a neighbouring O", "isotope": "187Re", "quadrupole_coupling_size_MHz": 328, "highest_NQR_line_MHz": 91.4}, "O1": {"Vzz_1e21_V_per_m2": -1.87, "asymmetry": 0.48, "isotope": "17O", "quadrupole_coupling_size_MHz": 1.16, "highest_NQR_line_MHz": 0.333}, "O2": {"Vzz_1e21_V_per_m2": 4.22, "asymmetry": 0.84, "isotope": "17O", "quadrupole_coupling_size_MHz": 2.61, "highest_NQR_line_MHz": 0.71}, "O3": {"Vzz_1e21_V_per_m2": -1.77, "asymmetry": 0.57, "isotope": "17O", "quadrupole_coupling_size_MHz": 1.1, "highest_NQR_line_MHz": 0.311}, "O4": {"Vzz_1e21_V_per_m2": -4.16, "asymmetry": 0.85, "isotope": "17O", "quadrupole_coupling_size_MHz": 2.57, "highest_NQR_line_MHz": 0.698}, "O5": {"Vzz_1e21_V_per_m2": -4.06, "asymmetry": 0.98, "isotope": "17O", "quadrupole_coupling_size_MHz": 2.51, "highest_NQR_line_MHz": 0.666}}}, "ground_state": {"method": "r²SCAN", "program": "dft", "energy_above_hull_meV_per_atom": 15, "magnetic_order": "ferromagnetic", "kind_of_order_is_decided_in_this_method": false}, "notes_on_the_results": {"notes": ["By Löwdin's projections, Re's d orbitals hold 4.70 electrons, and dxy + dx²−y² − (dxz + dyz)/2 − dz² is +0.45, with z along the axis of Vzz. These counts move charge from anions to cations, so they compare only between sites with like neighbours, and to about 0.03 electron. A positive imbalance makes Vzz more positive, but uneven p orbitals, which aren't counted, often outweigh it.", "Where the asymmetry is near 1, Vzz's sign and axis say little.", "The remaining notes are on the crystal's structure and ground state.", "The magnetic order is undecided, since the lowest states are too close to rank with confidence.", "The gap depends on the order: in r²SCAN and on the same k-points, another state, with opposed spins and no net moment, has a gap that is 0.16 eV wider.", "Without a U, the gap in r²SCAN of a compound with moments on an open d shell can be several times too narrow."]}, "run_times": {"this_property": ["r²SCAN single point with electric field gradients (20 atoms, 270 k-points, spin-polarised, 800 eV cutoff): 95 s on 16 vCPUs (Intel Xeon).", "r²SCAN single point (20 atoms, 270 k-points, spin-polarised): 61 s on 16 vCPUs (Intel Xeon).", "Together these used 42 vCPU-minutes."]}}